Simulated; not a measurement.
{"formula": "Ni2MnSi", "space_group": "P4/mmm", "property": "magnetic ground state among collinear orders", "method": {"name": "r²SCAN", "program": "dft", "known_error": "On metals of V to Ni other than oxides and halides in our tests, it told rightly whether a magnet has a net moment or is an antiferromagnet in 82 of 96, made strong magnets' net moments 14% too large on average, and gave moments to 13 of 22 that have no magnetic order. Its competing phases and elements may have used any of our builds. Put on one zero, their energies agreed within 0.13 meV per atom in nine of ten, but about one magnetic run in fifty ended in another state."}, "notes": ["The moments are spins alone, and a site's is that within a sphere whose radius is about 0.4 of its atom's shortest bond.", "Plain r²SCAN's moments in the antiferromagnetic metals that we tested were about right where the measured ones are large, but 1 to 2 μB too high where those are about 2 μB or less. Plain r²SCAN also gives moments, small or large, to many metals that have no magnetic order."], "caution": "Some of these results are doubtful; see the notes after them.", "values": {"magnetic_order": "antiferromagnetic", "kind_of_order_is_decided_in_this_method": false, "net_moment_μB_per_formula_unit": 0.0, "site_moments_μB": {"Ni": [0.59, -0.59, 0.55, -0.55, 0.0], "Mn": [3.48, -3.48], "Si": [0.07, -0.07, 0.0]}, "list_of_orders": [{"order": "parallel spins", "energy_meV_per_magnetic_atom": 0}, {"order": "the ground state's order (spins opposed in none of the Mn–Mn pairs at 3.42 Å and 1/4 at 3.65 Å)", "energy_meV_per_magnetic_atom": 3.0}, {"order": "spins opposed in none of the Mn–Mn pairs at 3.42 Å and half at 3.65 Å", "energy_meV_per_magnetic_atom": 8.8}, {"order": "spins opposed in none of the Mn–Mn pairs at 3.42 Å and all at 3.65 Å", "energy_meV_per_magnetic_atom": 31}, {"order": "spins opposed in all of the Mn–Mn pairs at 3.42 Å and none at 3.65 Å", "energy_meV_per_magnetic_atom": 34}]}, "structure": {"cell": {"a": 3.695, "c": 3.339}, "sites": [["Ni", "2e", 0, 0.5, 0.5], ["Mn", "1a", 0, 0, 0], ["Si", "1c", 0.5, 0.5, 0]], "relaxed_in": "r²SCAN", "starting_structure": "a calculated one from the Alexandria database"}, "ground_state": {"method": "r²SCAN", "program": "dft", "energy_above_hull_meV_per_atom": 112}, "notes_on_the_results": {"notes": ["By their coarse meshes of k-points, the list's energies can be several meV off.", "Another structure of this formula, one from the Materials Project in space group Fm-3m, lies 38 meV per atom below the crystal.", "The magnetic order is undecided, since the lowest states are too close to rank with confidence. One of them has a net moment of 4.4 μB per formula unit, and the values are for another. Spins are parallel out to 3.34 Å, and opposed in 1/4 of the Mn–Mn pairs at 3.70 Å and in 1/5 of the Ni–Ni pairs at 3.70 Å. The spins form (100) layers 1.9 to 3.7 Å apart, three up and three down.", "This is the lowest state found from eight collinear starts. The list's distances and energies, per magnetic atom, are from rougher runs with fewer k-points, on the structure relaxed from parallel spins. With the two compared states relaxed and with the full k-points, this state lies 1.5 meV per magnetic atom below parallel spins. The list leaves out further states, from +75 up. The atoms that count as magnetic here are 3/4 of the Ni and all of the Mn."]}}